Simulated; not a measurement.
{"formula": "Mg3Pd2Ga9", "space_group": "Immm", "property": "Bader charges", "method": {"name": "r²SCAN, with Bader's analysis of the density", "program": "our DFT code", "known_error": "In our tests on over 100 crystals, our DFT code's and VASP's mean charges of an element differed by 0.01 e in the median, and by about 0.3 e at most, in perchlorates, where our DFT code's match a calculation with all the electrons."}, "notes": ["Sites are numbered by element in the order of the structure's list, and are given only where an element's atoms differ by 0.05 e or more.", "A Bader charge is not an oxidation state: in a salt it's usually smaller, and in an alloy it also counts how the atoms share the space.", "Our own script averages the atoms' charges, and gives any maximum of the density on a bond between two like atoms of a non-metal or metalloid to those atoms.", "Electrons between the atoms, as in an electride, count as an atom's unless the density has a maximum there."], "values": {"mean_charges_e": {"Mg": 1.6, "Pd": -0.93, "Ga": -0.33}, "charges_of_unlike_sites_e": {"Ga1": 0.07, "Ga2": -0.18, "Ga3": -0.57}, "mean_basin_volumes_Å3": {"Mg": 6.7, "Pd": 20.4, "Ga": 19.7}}, "structure": {"cell": {"a": 4.116, "b": 9.779, "c": 11.855}, "sites": [["Mg", "2a", 0, 0, 0], ["Mg", "4i", 0, 0, 0.3015], ["Pd", "4h", 0, 0.1677, 0.5], ["Ga", "2d", 0.5, 0, 0.5], ["Ga", "8l", 0, 0.2858, 0.1408], ["Ga", "8l", 0, 0.3715, 0.3516]], "relaxed_in": "r²SCAN", "starting_structure": "a calculated one from the Alexandria database"}, "ground_state": {"method": "r²SCAN", "program": "our DFT code", "energy_above_hull_meV_per_atom": 18, "magnetic_order": "none"}, "run_times": {"this_property": ["Our DFT code, r²SCAN single point with Bader charges (14 atoms, 375 k-points): 14 s on 16 vCPUs (AMD EPYC)."]}}